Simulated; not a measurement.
{"formula": "La3Y2NpN6", "space_group": "C2/m", "property": "Mössbauer parameters", "of": {"nucleus": "237Np"}, "method": {"name": "r²SCAN", "program": "dft", "known_error": "In our tests its isomer shifts missed 6 measured ones by 6 mm/s on average, of a range of 92."}, "notes": ["The parameters are for atoms at rest. They are calculated with harder PAW data than usual. Velocities are for the γ ray of 59.54 keV. The coupling is eQVzz, for the ground level's tabulated quadrupole moment Q of +3886 mb (Stone, IAEA, INDC(NDS)-0833, 2021).", "The isomer shift is against NpAl₂, from the density at the nucleus by a straight line that is fitted to the measured shifts of 6 sites. So few sites, of which only one is in a metal, make the known error itself unsure. The one of Np(VI) was missed by 16 mm/s when it was left out of the fit. We haven't compared this nucleus's calculated couplings with measured ones.", "Spin–orbit coupling is left out, which can move the gradients at and beside Np. In our tests it moved some heavy elements' by next to nothing, and Bi's in Bi₂Se₃ by over half.", "The gradients are those of the magnetic state, whose order, uneven filling of the orbitals or slight distortion can give a site a gradient or an asymmetry that the structure's symmetry forbids.", "The remaining notes are on the crystal's structure and ground state.", "A partly filled 5f shell has several states in r²SCAN, and a calculation can end in one that is up to 0.1 eV per atom above the lowest, with another gap and another ranking of the magnetic orders. In our tests, r²SCAN's volumes for metals with moments on uranium, plutonium or americium ran from 6% too small to 15% too large.", "The ground state's moments on neptunium are the spins alone, without the orbital moments that spin–orbit coupling brings. The real moments on neptunium, and their order, may be quite different, and in many such metals they vanish.", "DFT can miss strong correlation in the 5f bands of neptunium, so the real states at the Fermi level may be quite different.", "r²SCAN can give a metal moments that are too large, or that the real one lacks, and can choose the wrong order."], "structure": {"cell": {"a": 6.204, "b": 10.741, "c": 6.287, "beta": 109.19}, "sites": [["La", "2a", 0, 0, 0], ["La", "4g", 0, 0.3317, 0], ["Y", "4h", 0, 0.1664, 0.5], ["Np", "2d", 0, 0.5, 0.5], ["N", "4i", 0.2513, 0, 0.7284], ["N", "8j", 0.2371, 0.3381, 0.7256]], "relaxed_in": "r²SCAN", "starting_structure": "a calculated one from the Alexandria database"}, "values": {"sites": {"Np": {"isomer_shift_mm_per_s": -11, "quadrupole_coupling_mm_per_s": null}}}, "ground_state": {"method": "r²SCAN", "program": "dft", "energy_above_hull_meV_per_atom": 14, "magnetic_order": "antiferromagnetic"}, "notes_on_the_results": {"notes": ["At Np the calculation gives a quadrupole coupling eQVzz of +32.84 mm/s, from Vzz = +16.8 at 57° to its shortest bond (to N) and η = 0.17, with Vzz in 10²¹ V/m².", "No quadrupole coupling is given as a value, since the f shell may be partly filled, and this calculation can't be relied on for which of its orbitals are filled.", "No hyperfine field is given, since at Np it usually comes mostly from the 5f electrons' orbital moment, which needs spin–orbit coupling."]}, "run_times": {"this_property": ["r²SCAN single point with electric field gradients, 2 runs (24 atoms, spin-polarised, 800 eV cutoff): 11 min (256 k-points) and 26 min (500 k-points) on 16 vCPUs (Intel Xeon)."]}}